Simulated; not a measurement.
{"formula": "Ca2MnRh3Ge4", "space_group": "P-4m2", "property": "relaxed structure and formation energy", "method": {"name": "r²SCAN", "program": "dft", "known_error": "On magnetic metals in our tests, it missed measured formation enthalpies by 0.08 eV per atom and volumes by 2% on average. Its competing phases and elements may have used any of our builds. Put on one zero, their energies agreed within 0.13 meV per atom in nine of ten, but about one magnetic run in fifty ended in another state."}, "notes": ["A learned potential took the relaxation's first steps, and DFT finished it. No distortion of lower symmetry was looked for, except any that an order of spins or orbitals brings, so the crystal may be unstable against one.", "The hull is built from a list of measured and predicted phases of these elements, in the same method. Most of those were relaxed by a learned potential and then loosely by DFT, which in a few left the potential's cell as it was.", "In our tests the cohesive energies of 22 transition metals missed by 0.4 eV per atom on average, and a compound carries its elements' errors in proportion.", "The states at the Fermi level are averaged over about 0.1 eV.", "A label such as Rh1 counts that element's sites, in the structure's order.", "The formation energy is relative to fcc Ca, antiferromagnetic δ-Mn (lower in r²SCAN than its usual form), fcc Rh and diamond Ge.", "Our list of phases has no other structure of this formula, so none was compared.", "r²SCAN can give a metal moments that are too large, or that the real one lacks, and can choose the wrong order."], "caution": "Some of these results are doubtful; see the notes after them.", "values": {"formation_energy_eV_per_atom": -0.662, "energy_above_hull_meV_per_atom": 117, "cohesive_energy_eV_per_atom": 4.59, "band_gap_eV": 0.0, "states_at_fermi_level_per_eV_per_atom": 0.57, "unenhanced_sommerfeld_coefficient_mJ_per_K2_per_mol_of_atoms": 1.34, "density_g_per_cm3": 6.75, "volume_Å3_per_atom": 18.07, "magnetic_order": "antiferromagnetic", "kind_of_order_is_decided_in_this_method": true, "net_moment_μB_per_formula_unit": 0.0, "dimensions_of_bonding": 3, "is_polar": false, "nearest_neighbours_Å": {"Rh–Ge": 2.46, "Mn–Ge": 2.52, "Ca–Ge": 3.18}, "neighbours": {"Ca": "8 Ge (4 at 3.18 and 4 at 3.32 Å), 6 Rh (4 at 3.20 and 2 at 3.36 Å) and 2 Mn at 3.36 Å", "Mn": "4 Ge at 2.52 Å, 4 Rh at 2.94 Å and 4 Ca at 3.36 Å", "Rh1": "4 Ge at 2.52 Å, 4 Mn at 2.94 Å and 4 Ca at 3.36 Å", "Rh2": "5 Ge (4 at 2.46 and 1 at 2.48 Å) and 4 Ca at 3.20 Å", "Ge1 and Ge2": "4 Rh at 2.46 Å, 4 Ge at 2.94 Å and 4 Ca at 3.32 Å [distorted cuboctahedron]", "Ge3": "3 Rh (1 at 2.48 and 2 at 2.52 Å), 2 Mn at 2.52 Å and 4 Ca at 3.18 Å"}, "shortest_distances_of_other_pairs_Å": {"Rh–Rh": 3.95}, "lowest_mixture_of_other_formulas": [{"formula": "CaRh2Ge2", "space_group": "I4/mmm", "share_of_atoms": 0.75, "formation_energy_eV_per_atom": -0.867, "structure_is_from": "the Materials Project"}, {"formula": "CaMn2Ge2", "space_group": "I4/mmm", "share_of_atoms": 0.25, "formation_energy_eV_per_atom": -0.516, "structure_is_from": "the Materials Project"}], "energy_above_that_mixture_meV_per_atom": 117}, "structure": {"cell": {"a": 4.152, "c": 10.479}, "sites": [["Ca", "2g", 0, 0.5, 0.2524], ["Mn", "1a", 0, 0, 0], ["Rh", "1b", 0.5, 0.5, 0], ["Rh", "2g", 0, 0.5, 0.6261], ["Ge", "1c", 0.5, 0.5, 0.5], ["Ge", "1d", 0, 0, 0.5], ["Ge", "2g", 0, 0.5, 0.8632]], "relaxed_in": "r²SCAN", "before_relaxation": {"source": "a calculated one from the Alexandria database", "space_group": "P-4m2", "cell": {"a": 4.184, "c": 10.434}, "sites": [["Ca", "2g", 0, 0.5, 0.2494], ["Mn", "1a", 0, 0, 0], ["Rh", "1b", 0.5, 0.5, 0], ["Rh", "2g", 0, 0.5, 0.6283], ["Ge", "1c", 0.5, 0.5, 0.5], ["Ge", "1d", 0, 0, 0.5], ["Ge", "2g", 0, 0.5, 0.8689]]}}, "notes_on_the_results": {"notes": ["In its magnetic order, a distortion shifts atoms by up to 0.02 Å, which is averaged out in the structure that is given."]}, "run_times": {"relaxation_and_ground_state": ["The learned potential PET-OMat, first guess at the structure, which DFT may not use (10 atoms): 9 s on 4 vCPUs (Intel Xeon).", "r²SCAN single point, 4 runs (10 atoms, spin-polarised): from 18 s (64 k-points) to 64 s (486 k-points) on 4 vCPUs (Intel Xeon), summing to 2.5 min.", "r²SCAN single point, 12 runs (spin-polarised): from 11 s (20 atoms, 128 k-points, light settings) to 2.7 min (40 atoms, 144 k-points) on 16 vCPUs, summing to 11 min.", "r²SCAN relaxation, 2 runs (spin-polarised): 12 s (10 atoms, 200 k-points, 6 steps) and 29 s (20 atoms, 120 k-points, 4 steps) on 16 vCPUs (AMD EPYC).", "r²SCAN single point with band energies (20 atoms, 288 k-points, bands at 147 k-points, spin-polarised): 3.2 min on 16 vCPUs (Intel Xeon).", "Together these used 4.2 vCPU-hours."]}}